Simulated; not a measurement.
{"formula": "SrAl4O7", "space_group": "C2/c", "property": "vacancy", "of": {"defect": "Al vacancy", "site": ["Al", "8f", 0.1215, 0.4402, 0.7654], "charge": 0}, "method": {"name": "r²SCAN supercell, relaxed in a fixed cell", "program": "dft", "known_error": "In 25 pure metals the vacancy's energy was 0.3 eV from the measured one on average and up to 1.1 eV off, and five vacancies other than O's in compounds with a gap were 0.2 to 1.1 eV too low; no alloy or metallic compound was checked, and of magnetic compounds only two oxides, whose O vacancies were 0.3 and 0.9 eV too high."}, "notes": ["It is in a supercell of 96 atoms that repeats every 10.6 Å.", "In the compound the chemical potential of Al is at most its element's, and wherever it is lower, the vacancy costs less by as much.", "Only the neutral defect was calculated, though in a crystal with a gap a charged one may cost less.", "An element's sites are numbered in the order in which the structure lists them.", "The remaining notes are on the crystal's structure and ground state.", "The gap in r²SCAN is typically 20 to 30% too narrow, by our tests."], "caution": "Some of these results are doubtful; see the notes after them.", "structure": {"cell": {"a": 13.059, "b": 9.03, "c": 5.549, "beta": 106.18}, "sites": [["Sr", "4e", 0, 0.1894, 0.25], ["Al", "8f", 0.1215, 0.4402, 0.7654], ["Al", "8f", 0.1685, 0.0867, 0.7942], ["O", "4e", 0, 0.475, 0.25], ["O", "8f", 0.119, 0.0377, 0.045], ["O", "8f", 0.1249, 0.259, 0.6704], ["O", "8f", 0.1903, 0.445, 0.0971]], "relaxed_in": "r²SCAN", "starting_structure": "a measured one from the Crystallography Open Database"}, "values": {"formation_energy_with_its_atom_put_in_its_element_eV": 12.6, "the_same_with_no_atom_moved_eV": 14.05, "element_as": "fcc Al (space group Fm-3m)", "change_of_net_moment_muB": 1.0}, "ground_state": {"method": "r²SCAN", "program": "dft", "energy_above_hull_meV_per_atom": 13, "magnetic_order": "none"}, "notes_on_the_results": {"notes": ["Of the sites that DFT relaxed, the cheapest is Al1.", "Relaxing moves the nearest atoms: 4 O by 0.18 to 0.60 Å outwards. The distances that shorten by 0.4 Å or more, to under 3.6 Å, are 2 O–Sr from 3.66 to 2.75 Å, 1 Al–Sr from 4.15 to 3.60 Å, 1 O–O from 2.81 to 1.51 Å, 3 O–Sr from 3.66 to 3.21 Å, 1 Al–O from 2.88 to 2.41 Å, 1 O–Sr from 4.11 to 3.47 Å and 5 more, which may include new bonds.", "The crystal's gap in r²SCAN is 4.47 eV, and the vacancy leaves 1.0 empty states in it, about 1.0 eV above the valence band, and 2.0 empty states in it, about 3.3 eV above the valence band.", "Many real oxides, nitrides and halides trap a hole on one or two anions beside a cation's vacancy, and a functional without exact exchange tends to spread it. So such a vacancy's empty levels may lie much deeper in the gap, and nothing here shows that it is a shallow acceptor.", "A learned potential (PET-OMat) gave DFT its first guess. It also pushed the atoms around this vacancy to look for other minima, and the lowest that it reached in that way led DFT to a higher form. From the undistorted crystal, DFT reached the same energy. Four further starting structures for DFT, on one of the sites, had a new bond between two of the vacancy's anions. Those gave no clearly lower form. Also relaxed: Al1 from a pushed guess, 0.21 eV higher (its largest move is O's 1.16 Å and its shortest new contact is O–O at 1.51 Å); Al1 from a starting structure with bonded anions, 0.95 eV higher (its largest move is O's 0.93 Å and its shortest new contact is O–O at 1.53 Å); Al1 from a starting structure with bonded anions, 1.26 eV higher (its largest move is O's 2.20 Å, its shortest new contact is O–O at 1.48 Å and its highest filled level lies about 0.4 eV above the valence band); Al1 from a starting structure with bonded anions, 1.32 eV higher. A further site was relaxed only with that potential, which can't rule out Al2."]}, "run_times": {"this_property": ["The learned potential PET-OMat, relaxations of a supercell with a vacancy (95 atoms, 2 defect positions): 2.1 min on 16 vCPUs (AMD EPYC).", "r²SCAN relaxation in a fixed cell, 15 runs (5 k-points): from 35 s (96 atoms, 8 steps) to 3.2 min (95 atoms, spin-polarised, 21 steps) on 16 vCPUs (AMD EPYC), summing to 20 min.", "r²SCAN single point, 14 runs (95 atoms, spin-polarised): from 34 s (5 k-points) to 98 s (18 k-points) on 16 vCPUs (AMD EPYC), summing to 10 min.", "r²SCAN single point, 2 runs (24 atoms): 7 s (20 k-points) and 12 s (72 k-points) on 4 vCPUs (AMD EPYC).", "Together these used 8.6 vCPU-hours.", "Its runs, timed or not, include those on the perfect crystal, but not any shared ones behind its element's energy."]}}